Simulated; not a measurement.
{"formula": "Eu4Ir", "space_group": "I4_1/amd", "property": "optical response and colour of a metal", "method": {"name": "r²SCAN", "program": "dft", "known_error": "In our tests on 21 metals, its reflectance near 633 nm missed the measured one by 4 percentage points in the median, but by 19 to 28 in copper, TiN and AuAl₂, and in an earlier test by 38 in VN."}, "notes": ["The spectrum is that of independent particles, without local fields or spin–orbit coupling. The free electrons' damping isn't calculated, but taken as 0.1 eV. The transitions between bands are smeared by 0.1 eV, and their lifetimes, which would smooth peaks and dips, are left out.", "A reflectance is a flat surface's at normal incidence, and the colour is that of its mirror reflection in daylight. They and ε are means over polarisations. The film is free-standing and has that mean ε, and the sunlight is AM1.5G. The sphere is far smaller than the wavelength, and a value for a range is a mean over photon energy.", "These are the figures of the magnetic order that is given, and can change much with that order. The plasma energy and colour can be far off if the moments are false. r²SCAN misplaces the f levels of Eu, so the transitions from or to them are unreliable.", "The lowest plasmon is taken as the first energy at which ε₁ rises through zero with an ε₂ under 2, or under 5 if that zero is sharp. The strongest peak of energy loss can lie far higher. Over 8 eV ε₁ often grazes zero, so the plasmon can be many eV wide, and another zero could have counted. Its energy hasn't been tested against measurement.", "The remaining notes are on the crystal's structure and ground state.", "r²SCAN puts Eu's filled 4f levels too high, which narrows the gap of a compound of divalent Eu or closes it, and its volume can be 5% too small.", "r²SCAN can choose the wrong magnetic order in a metal."], "caution": "The crystal's structure or ground state is in some doubt; see the notes after the results.", "values": {"unscreened_plasma_energy_of_free_electrons_eV": 1.87, "polarisation_of_plasmon_and_onset": "none, as they are those of the mean ε", "lowest_plasmon_eV": 10.15, "interband_onset_eV": null, "reflectance_percent": {"450 nm": 45, "550 nm": 44, "633 nm": 48, "650 nm": 50}, "permittivity_at_633_nm": {"ε1": -1.9, "ε2": 11}, "interband_ε2": {"0.5 eV": 52, "0.75 eV": 42, "1 eV": 26, "1.25 eV": 20, "1.5 eV": 19, "2 eV": 11, "3 eV": 8.1, "5 eV": 4.1}, "plasmonic_quality_−ε1/ε2_at_633_nm": 0.16, "colour_CIELAB": {"L*": 73, "a*": 3, "b*": 0, "C*": 3}, "sunlight_absorbed_by_an_opaque_piece_percent": 48, "daylight_through_a_10_nm_film_percent": 39, "width_of_hyperbolic_range_eV": 0.0, "absorption_of_a_small_sphere_in_water_um2_per_um3": {"400 to 700 nm": 25, "700 to 1350 nm": 7.4}, "mean_interband_ε2_from_800_to_2500_nm": 30}, "structure": {"origin_choice": 2, "cell": {"a": 9.083, "c": 8.394}, "sites": [["Eu", "16h", 0, 0.0567, 0.197], ["Ir", "4a", 0, 0.75, 0.125]], "relaxed_in": "r²SCAN", "starting_structure": "a measured one from the Crystallography Open Database"}, "ground_state": {"method": "r²SCAN", "program": "dft", "energy_above_hull_meV_per_atom": 0, "magnetic_order": "ferromagnetic"}, "notes_on_the_results": {"notes": ["The mean ε₁ first rises through zero at 0.26 eV, but with an ε₂ of 87 that is too damped to count as a plasmon. The lowest zero that is sharp, or has little loss, is the plasmon at 10.15 eV.", "The mean ε₂ of the transitions between bands is already over 1 at 0.3 eV, the lowest energy that is looked at, so no onset is given. A clear window, in which it stays under 1 just above the plasmon, is looked for only where the plasmon lies under 5 eV.", "The absorption of a small sphere of it in water has no strong, clear peak between 0.5 and 5 eV, but rises to 105 μm² per μm³ by 5 eV. The sphere's plasmon needs ε₁ near −3.5 and a small ε₂.", "From 2.13 eV to 2.55 eV, ε₁ is negative for one polarisation and positive for another, and that is the widest of several such stretches. But to count as hyperbolic it has to be larger in size than ε₂ in both, and no such range is 0.05 eV wide. Within that stretch it comes nearest at 2.29 eV, where ε is −1.4 + 11i across c and 1.2 + 9.2i along c.", "The remaining notes are on the crystal's structure and ground state.", "Its volume ends 7% smaller than in the measured structure from which it began, which is beyond the usual error.", "Spin–orbit coupling takes the ground state's density of states at the Fermi level from 0.90 to 1.35 per eV per atom. So large a change may come from a sharp peak, and is then unreliable."]}, "run_times": {"this_property": ["r²SCAN single point with independent-particle optics (10 atoms, 256 k-points, 198 empty bands, spin-polarised): 55 min on 16 vCPUs (AMD EPYC)."]}}